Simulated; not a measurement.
{"material": "amorphous SiO₂/largely crystalline HfO₂ with an oxide layer of 75% Mg and 25% Pr", "family": "dipole layers between amorphous silica and largely crystalline hafnia", "design": {"dopant": "Mg", "codopant": "Pr", "share": 25}, "added_cations_1e14_per_cm2": {"Mg": 5.44, "Pr": 1.81}, "method": "Learned potentials made this structure. NEP89 quenched the two films, and PET-MAD relaxed them, and then, with every mass set to 25 u, melted the middle of the stack at 5000 K, held it at 3200 K for 4.5 ps, cooled it to 1400 K in 9 ps and then to 100 K, and relaxed it. r²SCAN in our DFT code at 500 eV (PAW, Γ point, dipole correction) then relaxed it for up to 12 steps, towards 0.12 eV/Å. Atoms tagged 0 stayed where the potentials put them, and those tagged 2 moved as one body. The undoped stacks' and crystalline oxides' values were calculated beforehand in our DFT code, with the same PAW files. A threshold shift is the vacuum step of a blank, which is the same stack with a layer of HfO₂, less this stack's. The learned potential is poor for open 4f shells, so it melted La in place of Pr, and only the DFT relaxation tells the two apart. There Pr is trivalent, with its 4f electrons held in the core, so their levels are left out of the gap.", "check_against_measurements": "This method missed its check: for six elements, differences between mean shifts were 0.32 V off, where 0.25 was allowed and predicting no change gives 0.44. That supports a large change's direction, and not its size. The other quantities are unchecked. No measured shift was compared for Pr.", "limits": "There is no silicon channel, gate metal or fixed charge, and the layer was put at the interface by hand. The potentials have no explicit long-range electrostatics. PET-MAD's energies favour large dipoles more than r²SCAN's do, so it probably exaggerates differences between layers. The slab's free faces can set its gap. The melt's height is fixed by an assumed volume for each oxide, which the added thickness mostly repeats.", "note": "This is one small glass. Its step scatters from glass to glass by 0.6 to 1.2 V, depending on the layer, so only the mean of many is a prediction. A state's shares are as our DFT code divides it among the atoms, and another division would give other shares.", "caution": "Some of these results are doubtful; see the notes after them.", "zero_of_the_shifts": "The blank only adds HfO₂ to HfO₂, which should shift nothing, yet its vacuum step lies 0.26 ± 0.05 V from that of the stack with no layer, for an unknown cause. So the zero of these shifts is unsure by about that much, and those from the blank were mostly more negative than the measured ones.", "threshold_shift_of_all_cells_V": {"mean": -0.412, "standard_error": 0.072, "cells": 128, "mean_from_the_stack_with_no_layer": -0.147}, "r2SCAN": {"vacuum_step_hafnia_less_silica_eV": -1.262, "slab_gap_eV": 4.171, "highest_filled_state_shares": {"O": 0.95, "Si": 0.02, "Hf": 0.0, "Mg": 0.02, "Pr": 0.0}, "lowest_empty_state_shares": {"O": 0.39, "Si": 0.0, "Hf": 0.61, "Mg": 0.0, "Pr": 0.0}, "threshold_shift_V": -0.356, "largest_force_left_eV_per_angstrom": 0.072, "dopants": {"Mg": {"effective_coordination_number": 4.26, "oxygen_bond_angstrom": 2.05, "share_of_its_oxygens_on_Si": 0.73, "share_of_its_oxygens_on_Hf": 0.5}, "Pr": {"effective_coordination_number": 6.89, "oxygen_bond_angstrom": 2.478, "share_of_its_oxygens_on_Si": 0.4, "share_of_its_oxygens_on_Hf": 0.8}}, "Si_O_Si_bridges": 38, "oxygens_on_one_Si": 20, "O_O_bonds": 0}, "structure_from_the_learned_potentials": {"cell_angstrom": [10.5, 10.5, 29.0], "elements": "O O O O O O Si Si O Si Si O Si Si O O O Si O O O O O Si O Si O O O O O O Si O O Si Si Si O Si O O O O Si O O O Si O O Si Si Si O Si O O O Si O Si O O O Si O O O Si O O O Hf O Hf O O Hf O O O O O Hf Hf O O O O O O Hf O Hf O O O O Hf O O O O O O Hf Hf Hf Hf O O Hf O O O Hf Hf O O O Hf O O O Hf Hf Hf O Hf O O O Hf Hf O O Hf O O O O O Hf Mg O O Mg Pr Mg O O O O Mg O Mg Pr Mg O O", "tags": "01001011010111000000111110000110010111011001010100001110001000111111111121122112221212221211211211112221111212112222212221212222212112111211211111111111111111111", "positions_angstrom": [[6.141, 8.973, 7.648], [8.146, 3.792, 11.006], [9.391, 1.949, 9.407], [10.166, 5.298, 6.601], [0.601, 7.649, 10.193], [6.963, 2.756, 8.76], [8.35, 3.22, 9.514], [3.698, 3.757, 14.722], [1.742, 6.793, 5.829], [4.143, 8.841, 10.909], [8.683, 5.002, 7.208], [8.559, 0.125, 11.534], [6.779, 3.957, 13.801], [1.539, 7.577, 16.178], [5.403, 3.307, 6.802], [3.148, 7.397, 8.006], [1.824, 9.548, 8.331], [3.17, 6.574, 6.602], [3.683, 3.306, 8.78], [4.172, 9.455, 9.397], [5.035, 9.856, 11.8], [7.173, 2.445, 13.268], [9.214, 6.312, 11.535], [3.683, 3.279, 10.473], [4.546, 7.253, 10.712], [0.199, 6.823, 6.352], [8.494, 9.266, 6.924], [4.538, 7.1, 5.873], [6.724, 8.22, 5.352], [4.291, 1.971, 11.241], [2.93, 10.054, 13.771], [7.877, 6.436, 6.986], [0.592, 8.653, 8.918], [2.132, 3.385, 11.029], [10.077, 9.801, 9.401], [9.002, 0.372, 9.934], [10.474, 7.312, 11.634], [6.664, 8.293, 14.891], [7.638, 0.006, 9.162], [7.918, 5.352, 11.467], [1.644, 5.095, 18.044], [3.407, 5.007, 6.853], [8.854, 4.558, 8.781], [1.898, 2.541, 17.576], [5.357, 8.448, 6.291], [7.216, 5.207, 12.908], [4.016, 9.436, 6.633], [9.284, 0.363, 14.055], [8.147, 7.855, 6.142], [7.968, 3.675, 6.522], [6.979, 1.038, 6.814], [7.304, 10.127, 7.635], [4.334, 9.859, 14.487], [5.254, 5.876, 10.235], [7.677, 8.788, 13.627], [4.506, 4.257, 7.769], [0.11, 7.644, 7.754], [5.345, 5.358, 8.682], [6.546, 6.825, 15.542], [3.329, 9.028, 8.081], [9.567, 7.525, 5.374], [6.842, 2.643, 7.15], [5.195, 3.97, 14.104], [3.57, 4.786, 15.938], [2.629, 9.071, 11.461], [8.855, 9.741, 12.947], [4.519, 4.614, 10.966], [0.828, 7.665, 17.682], [6.827, 6.086, 10.554], [1.515, 3.12, 12.539], [10.084, 8.753, 12.45], [1.638, 1.563, 12.92], [10.417, 3.594, 23.646], [4.975, 6.635, 19.554], [10.437, 7.799, 19.959], [10.415, 10.284, 22.12], [5.166, 9.166, 21.833], [6.911, 5.738, 19.828], [3.398, 4.006, 18.129], [5.165, 6.444, 21.634], [5.166, 3.914, 21.824], [6.914, 3.595, 23.643], [3.18, 7.803, 19.429], [8.665, 9.169, 21.828], [3.622, 9.352, 18.136], [6.915, 5.033, 22.114], [10.418, 6.4, 23.586], [10.413, 1.151, 23.597], [10.463, 5.241, 20.043], [1.664, 9.164, 21.829], [8.423, 8.072, 18.413], [10.314, 2.506, 19.148], [1.665, 7.692, 23.217], [3.133, 7.739, 16.647], [0.144, 3.783, 17.667], [8.666, 3.919, 21.832], [8.845, 0.118, 17.969], [3.394, 5.289, 19.949], [2.554, 4.028, 13.585], [8.848, 6.397, 19.516], [5.173, 1.193, 21.636], [8.665, 6.447, 21.631], [3.412, 8.84, 23.648], [4.974, 2.894, 17.42], [5.457, 8.255, 18.44], [1.604, 10.302, 17.911], [5.237, 1.316, 16.243], [1.665, 2.445, 23.222], [8.6, 1.406, 19.577], [5.165, 7.693, 23.22], [1.112, 6.8, 12.63], [9.052, 5.068, 17.921], [10.418, 5.031, 22.114], [3.416, 6.398, 23.59], [1.67, 6.442, 21.632], [10.414, 8.842, 23.645], [3.415, 10.278, 22.119], [10.289, 9.219, 18.537], [6.915, 6.401, 23.589], [6.916, 8.842, 23.646], [8.666, 1.199, 21.637], [1.8, 1.35, 19.406], [1.667, 3.912, 21.828], [7.085, 10.447, 19.965], [3.417, 3.592, 23.645], [3.416, 5.03, 22.115], [8.665, 7.697, 23.216], [5.167, 2.447, 23.219], [3.418, 1.15, 23.589], [7.028, 9.528, 18.072], [1.662, 1.192, 21.639], [4.948, 5.528, 17.906], [3.867, 10.198, 16.08], [6.916, 10.285, 22.121], [8.536, 2.086, 14.895], [10.491, 0.072, 20.025], [7.118, 2.62, 19.233], [8.666, 2.446, 23.223], [10.108, 2.659, 16.026], [3.3, 10.469, 19.873], [6.92, 1.152, 23.597], [3.417, 2.594, 19.601], [5.382, 0.578, 14.23], [1.555, 6.547, 19.5], [0.929, 5.344, 13.859], [6.847, 9.417, 16.074], [0.133, 3.799, 12.957], [3.039, 0.498, 11.975], [6.934, 4.236, 17.434], [1.681, 8.615, 13.225], [1.1, 6.217, 15.5], [7.2, 1.724, 16.256], [7.725, 4.017, 15.125], [3.556, 2.224, 15.243], [5.242, 1.614, 19.636], [1.128, 8.876, 15.261], [5.84, 1.098, 12.301], [1.542, 0.827, 15.43], [4.617, 6.519, 16.115], [5.257, 0.299, 18.044], [5.066, 8.43, 14.371]]}, "structure_after_r2SCAN": {"cell_angstrom": [10.5, 10.5, 29.0], "elements": "O O O O O O Si Si O Si Si O Si Si O O O Si O O O O O Si O Si O O O O O O Si O O Si Si Si O Si O O O O Si O O O Si O O Si Si Si O Si O O O Si O Si O O O Si O O O Si O O O Hf O Hf O O Hf O O O O O Hf Hf O O O O O O Hf O Hf O O O O Hf O O O O O O Hf Hf Hf Hf O O Hf O O O Hf Hf O O O Hf O O O Hf Hf Hf O Hf O O O Hf Hf O O Hf O O O O O Hf Mg O O Mg Pr Mg O O O O Mg O Mg Pr Mg O O", "tags": "01001011010111000000111110000110010111011001010100001110001000111111111121122112221212221211211211112221111212112222212221212222212112111211211111111111111111111", "positions_angstrom": [[6.141, 8.973, 7.648], [8.263, 3.826, 10.982], [9.391, 1.949, 9.407], [10.166, 5.298, 6.601], [0.838, 7.656, 10.15], [6.963, 2.756, 8.76], [8.362, 3.218, 9.5], [4.255, 3.628, 14.638], [1.742, 6.793, 5.829], [4.313, 8.8, 10.88], [8.683, 5.002, 7.208], [8.63, 0.129, 11.508], [7.275, 3.956, 13.689], [2.296, 7.497, 16.101], [5.403, 3.307, 6.802], [3.148, 7.397, 8.006], [1.824, 9.548, 8.331], [3.17, 6.574, 6.602], [3.683, 3.306, 8.78], [4.172, 9.455, 9.397], [5.294, 9.808, 11.684], [7.682, 2.467, 13.15], [9.417, 6.365, 11.351], [3.85, 3.219, 10.476], [4.671, 7.218, 10.688], [0.199, 6.823, 6.352], [8.494, 9.266, 6.924], [4.538, 7.1, 5.873], [6.724, 8.22, 5.352], [4.566, 1.933, 11.182], [3.472, 9.918, 13.805], [7.877, 6.436, 6.986], [0.592, 8.653, 8.918], [2.327, 3.259, 11.144], [10.077, 9.801, 9.401], [9.017, 0.38, 9.904], [10.702, 7.32, 11.584], [7.23, 8.229, 14.826], [7.638, 0.006, 9.162], [8.108, 5.422, 11.37], [2.496, 4.954, 17.921], [3.407, 5.007, 6.853], [8.854, 4.558, 8.781], [2.71, 2.383, 17.462], [5.357, 8.448, 6.291], [7.57, 5.311, 12.869], [4.016, 9.436, 6.633], [9.742, 0.408, 13.868], [8.147, 7.855, 6.142], [7.968, 3.675, 6.522], [6.979, 1.038, 6.814], [7.304, 10.127, 7.635], [4.928, 9.743, 14.403], [5.364, 5.841, 10.232], [8.15, 8.726, 13.538], [4.506, 4.257, 7.769], [0.11, 7.644, 7.754], [5.345, 5.358, 8.682], [7.211, 6.787, 15.513], [3.329, 9.028, 8.081], [9.567, 7.525, 5.374], [6.842, 2.643, 7.15], [5.677, 3.982, 13.925], [4.208, 4.633, 15.878], [2.853, 9.027, 11.544], [9.201, 9.772, 12.858], [4.655, 4.574, 10.97], [1.637, 7.468, 17.617], [6.946, 6.08, 10.49], [1.877, 2.937, 12.691], [10.406, 8.809, 12.309], [2.049, 1.4, 13.067], [11.303, 3.475, 23.487], [5.843, 6.488, 19.389], [11.286, 7.673, 19.853], [11.301, 10.165, 21.961], [6.052, 9.047, 21.674], [7.778, 5.603, 19.656], [4.246, 3.858, 17.975], [6.051, 6.325, 21.475], [6.052, 3.795, 21.665], [7.8, 3.476, 23.484], [4.05, 7.651, 19.253], [9.551, 9.05, 21.668], [4.508, 9.24, 18.015], [7.801, 4.914, 21.955], [11.304, 6.281, 23.426], [11.299, 1.032, 23.438], [11.324, 5.1, 19.873], [2.55, 9.045, 21.67], [9.271, 7.95, 18.262], [11.188, 2.376, 19.085], [2.551, 7.573, 23.058], [3.894, 7.669, 16.505], [0.969, 3.678, 17.615], [9.552, 3.8, 21.672], [9.7, -0.005, 17.814], [4.272, 5.15, 19.803], [2.945, 3.875, 13.64], [9.706, 6.272, 19.342], [6.059, 1.074, 21.477], [9.551, 6.328, 21.472], [4.298, 8.721, 23.488], [5.795, 2.764, 17.19], [6.33, 8.15, 18.355], [2.449, 10.154, 17.823], [6.143, 1.172, 16.052], [2.551, 2.326, 23.063], [9.473, 1.278, 19.421], [6.051, 7.574, 23.061], [1.268, 6.735, 12.614], [9.883, 4.955, 17.756], [11.304, 4.912, 21.955], [4.302, 6.279, 23.43], [2.556, 6.322, 21.472], [11.3, 8.723, 23.485], [4.301, 10.16, 21.96], [11.13, 9.076, 18.415], [7.801, 6.282, 23.429], [7.802, 8.724, 23.487], [9.552, 1.08, 21.477], [2.66, 1.215, 19.28], [2.553, 3.793, 21.668], [7.956, 10.324, 19.817], [4.303, 3.473, 23.485], [4.302, 4.911, 21.955], [9.551, 7.578, 23.057], [6.053, 2.328, 23.059], [4.304, 1.031, 23.43], [7.88, 9.419, 17.932], [2.548, 1.073, 21.48], [5.783, 5.392, 17.73], [4.625, 10.124, 16.017], [7.802, 10.166, 21.962], [9.382, 2.276, 14.575], [11.345, -0.063, 19.883], [7.999, 2.483, 19.033], [9.552, 2.327, 23.064], [10.876, 2.633, 15.95], [4.184, 10.334, 19.734], [7.806, 1.033, 23.437], [4.295, 2.442, 19.445], [6.001, 0.418, 14.044], [2.423, 6.418, 19.359], [1.331, 5.264, 13.841], [7.448, 9.416, 15.949], [0.45, 3.535, 13.209], [3.446, 0.424, 12.04], [7.75, 4.104, 17.273], [2.021, 8.545, 13.276], [1.9, 6.175, 15.34], [8.056, 1.741, 15.983], [8.321, 4.081, 14.943], [4.272, 2.081, 15.091], [6.13, 1.484, 19.482], [1.697, 8.818, 15.325], [6.302, 1.003, 12.151], [2.302, 0.748, 15.533], [5.293, 6.359, 15.96], [6.148, 0.208, 17.896], [5.642, 8.298, 14.298]]}, "notes_on_the_results": {"known_limit": "Where our DFT code holds a lanthanide's 4f shell in the core, it uses pslibrary's PAW files with an added f projector. That projector was set by agreement with VASP, so a repeat in VASP isn't wholly independent. "}, "run_times": ["melt and quench of 2 cells with the learned potential PET-MAD, 64 runs (161 atoms): 2,188 to 4,863 s each on 4 vCPUs (AMD EPYC, Intel Xeon).", "r²SCAN relaxation in our DFT code, 128 runs (161 atoms): 121 to 919 s each on 16 vCPUs (AMD EPYC, Intel Xeon).", "HSE06 single point in our DFT code, 4 runs (161 atoms): 596 to 662 s each on 16 vCPUs (AMD EPYC)."]}